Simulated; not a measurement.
{"material": "amorphous Si₃₇Al₃₃La₃₀ oxide", "family": "amorphous high-κ oxides", "design": {"base": "Al", "second": "Si", "second_percent": 37, "third": "La", "third_percent": 30, "fourth": null, "fourth_percent": 0, "nitrogen": 0}, "nominal_atomic_percent": {"Al": 12.29, "La": 11.17, "O": 62.76, "Si": 13.78}, "method": "One cell of this glass, which learned potentials quenched from the melt and DFT then relaxed. One cell's values scatter about the glass's. Springs kept the hot anions from pairing. So fast a quench leaves more disorder than a real glass has, and the composition may really crystallise or unmix. VASP then calculated the cells in r²SCAN+rVV10 at one k-point, without spin. A cell counts as relaxed if no force is over 0.15 eV/Å. A learned potential proposes how the ions follow a strain or a field, and directions in which it slides are pinned. That can leave one cell's modulus a fifth too high. The moduli are Voigt's averages, an upper bound. Neighbours are counted within 1.32 times the cation's usual distance to its three nearest anions, and their means are over the cations. The mean bond length averages each kind of bond's median. The formation energy is from the elements' crystals and molecules, whose runs had their own cutoff and k-meshes, with no correction. The electrons' responses are plain r²SCAN's. The spectrum is of independent electrons on a finer mesh, with the empty bands raised by HSE06's shift. Tauc's line is fitted where α is 30,000 to 200,000 per cm, and no gap is given where it ends well below the cells' lowest transitions. The index is at 633 nm, from ε∞ in a finite field, with that spectrum's dispersion.", "check_against_measurements": {"summary": "Against measurements on dense films and bulk glasses of oxides and oxynitrides, this method's mean error, and its root-mean-square error in a change, were: density 1% low and 5% (45 cases); Young's modulus 18% low and 21% (29 cases); index 1% high and 3% (34 cases); dielectric constant κ 3% low and 37% (76 cases); Tauc gap 13% low and 23% (31 cases, and 1 with no value). Over amorphous materials of all sorts, they were 1% high and 2% for 50 bond lengths, and 1% high and 13% for 53 coordination numbers. No formation energy or thermal conductivity was compared.", "properties": {"density": {"bar": "met", "least_change_taken_as_resolved": "12%"}, "Young's modulus": {"bar": "missed, with an error in a change of 21% (23% among films), against a bar of 11% and 64% for predicting no change", "least_change_taken_as_resolved": "26%"}, "refractive index": {"bar": "missed, with an error in a change of 4.1% among films, against a bar of 3.5% and 19% for predicting no change", "least_change_taken_as_resolved": "7%"}, "dielectric constant κ": {"bar": "missed, with an error in a change of 37% (45% among films), against a bar of 15% and 90% for predicting no change", "least_change_taken_as_resolved": "57%"}, "Tauc gap": {"bar": "missed, with an error in a change of 23%, against a bar of 9% and 39% for predicting no change", "least_change_taken_as_resolved": "26%"}, "mean bond length": {"bar": "missed, with an error in a change of 2.7% among films, against a bar of 2% and 22% for predicting no change", "least_change_taken_as_resolved": "4%"}, "mean coordination number": {"bar": "missed, with an error in a change of 13% (15% among films), against a bar of 10% and 69% for predicting no change", "least_change_taken_as_resolved": "17%"}}}, "known_limit": "In the comparison with measurements, five of nine films with much La or Zr had a calculated κ of 1.6 to 1.8 times the measured one, though two of LaLuO₃ had a third too little. So a rise in κ that comes from adding either may not be real.", "atoms_in_the_cell": {"Al": 12, "La": 12, "O": 64, "Si": 14}, "density_g_per_cm3": 3.869, "youngs_modulus_gpa": 69.867, "mean_coordination": 4.921, "mean_bond_length_angstrom": 2.056, "formation_energy_ev_per_atom": -3.313, "bulk_modulus_gpa": 64.109, "shear_modulus_gpa": 26.498, "failures": [], "structure_from_the_learned_potential": {"cubic_cell_side_angstrom": 11.344, "positions_angstrom": {"Al": [[4.018, 1.248, 0.835], [3.633, 5.003, 5.431], [2.696, 0.384, 7.017], [4.051, 1.016, 3.927], [0.259, 3.763, 0.888], [0.577, 9.815, 7.712], [0.03, 6.456, 2.325], [1.574, 7.114, 4.529], [9.153, 10.006, 10.424], [1.665, 5.458, 10.908], [2.74, 9.983, 4.965], [11.33, 9.352, 3.376]], "La": [[6.082, 0.503, 6.562], [0.642, 8.787, 11.238], [10.086, 0.941, 1.719], [7.371, 5.668, 2.287], [6.851, 8.549, 4.391], [10.212, 3.93, 9.467], [6.268, 8.454, 9.44], [7.133, 1.845, 10.064], [3.969, 7.116, 1.866], [9.652, 2.762, 5.804], [1.242, 6.319, 7.62], [7.284, 5.655, 6.941]], "O": [[7.734, 0.843, 1.353], [8.499, 7.029, 4.951], [1.632, 9.507, 9.115], [9.907, 8.519, 9.85], [7.901, 5.365, 11.341], [5.682, 4.038, 10.582], [7.307, 2.879, 6.124], [11.011, 8.16, 2.123], [0.302, 5.594, 0.819], [10.051, 5.705, 3.244], [5.626, 7.15, 6.431], [1.421, 8.873, 4.355], [3.755, 2.89, 0.523], [0.667, 10.729, 2.461], [2.731, 4.281, 6.807], [9.074, 0.144, 6.477], [3.591, 11.023, 8.309], [5.96, 7.735, 0.514], [1.414, 6.806, 9.883], [5.772, 9.549, 7.227], [9.972, 9.888, 4.344], [3.196, 10.686, 3.362], [3.348, 5.43, 0.008], [5.627, 7.062, 3.301], [10.18, 2.862, 0.436], [4.164, 8.97, 5.206], [2.442, 9.066, 1.402], [0.758, 3.327, 2.491], [5.347, 4.559, 5.546], [9.587, 1.118, 4.104], [7.208, 3.86, 3.73], [1.043, 3.852, 10.609], [1.844, 1.813, 7.306], [0.943, 3.079, 5.133], [3.707, 0.251, 5.575], [5.317, 2.027, 4.719], [10.266, 6.131, 8.597], [5.496, 0.564, 0.06], [2.926, 4.349, 3.974], [8.28, 7.762, 7.91], [10.368, 10.646, 0.105], [6.213, 10.007, 1.952], [2.589, 0.302, 0.901], [6.307, 6.182, 9.182], [11.015, 8.33, 7.518], [1.653, 10.393, 6.435], [7.47, 10.853, 4.638], [9.457, 4.948, 5.844], [8.483, 11.04, 9.129], [5.034, 0.961, 2.371], [10.954, 11.105, 8.277], [2.78, 6.561, 5.636], [9.43, 1.974, 8.256], [7.793, 4.091, 9.066], [3.484, 8.343, 7.733], [7.976, 8.118, 2.236], [0.003, 6.681, 5.265], [2.615, 1.831, 3.457], [5.196, 4.964, 1.636], [5.952, 1.466, 8.46], [7.673, 9.5, 11.19], [4.157, 9.115, 10.122], [1.677, 6.514, 2.924], [0.261, 3.933, 7.488]], "Si": [[9.041, 11.111, 4.824], [2.259, 10.552, 2.027], [6.257, 0.24, 1.504], [6.272, 3.331, 4.914], [1.502, 3.238, 6.708], [7.007, 8.773, 1.159], [3.26, 9.554, 8.902], [9.784, 7.673, 8.441], [4.708, 8.448, 6.631], [6.941, 5.033, 10.113], [9.521, 0.377, 8.053], [9.853, 6.144, 4.819], [1.847, 3.196, 3.7], [4.489, 4.292, 0.374]]}}, "structure_relaxed_by_dft": {"cubic_cell_side_angstrom": 11.351, "positions_angstrom": {"Al": [[3.996, 1.249, 0.835], [3.653, 5.036, 5.428], [2.681, 0.382, 7.007], [4.033, 1.02, 3.933], [0.274, 3.765, 0.886], [0.595, 9.811, 7.734], [0.032, 6.432, 2.33], [1.569, 7.125, 4.519], [9.147, 10.015, 10.435], [1.692, 5.446, 10.911], [2.735, 9.986, 4.964], [11.314, 9.342, 3.391]], "La": [[6.064, 0.502, 6.549], [0.591, 8.734, 11.256], [10.088, 0.953, 1.718], [7.392, 5.683, 2.297], [6.878, 8.552, 4.409], [10.234, 3.968, 9.492], [6.268, 8.45, 9.425], [7.155, 1.836, 10.105], [3.982, 7.128, 1.861], [9.661, 2.751, 5.824], [1.243, 6.332, 7.612], [7.283, 5.635, 6.952]], "O": [[7.722, 0.843, 1.347], [8.463, 6.951, 4.884], [1.639, 9.495, 9.145], [9.883, 8.535, 9.825], [7.937, 5.373, 0.011], [5.705, 4.037, 10.624], [7.316, 2.903, 6.116], [11.005, 8.136, 2.148], [0.315, 5.603, 0.807], [10.067, 5.645, 3.233], [5.61, 7.139, 6.453], [1.415, 8.879, 4.347], [3.764, 2.905, 0.581], [0.634, 10.726, 2.479], [2.766, 4.293, 6.802], [9.113, 0.165, 6.496], [3.573, 11.049, 8.309], [5.969, 7.726, 0.513], [1.415, 6.783, 9.876], [5.782, 9.559, 7.198], [9.954, 9.867, 4.37], [3.166, 10.696, 3.359], [3.371, 5.437, 0.023], [5.63, 7.097, 3.297], [10.193, 2.871, 0.436], [4.156, 8.969, 5.199], [2.402, 9.073, 1.375], [0.773, 3.358, 2.488], [5.368, 4.576, 5.519], [9.592, 1.106, 4.114], [7.219, 3.839, 3.695], [1.063, 3.843, 10.63], [1.817, 1.815, 7.238], [0.915, 3.167, 5.136], [3.707, 0.241, 5.573], [5.309, 2.034, 4.718], [10.244, 6.143, 8.589], [5.476, 0.576, 0.062], [2.945, 4.369, 3.978], [8.282, 7.784, 7.845], [10.355, 10.626, 0.135], [6.211, 10.014, 1.947], [2.56, 0.318, 0.913], [6.342, 6.174, 9.194], [11.029, 8.336, 7.51], [1.659, 10.372, 6.441], [7.47, 10.857, 4.691], [9.486, 4.942, 5.868], [8.516, 11.084, 9.155], [5.016, 0.947, 2.381], [10.99, 11.109, 8.295], [2.768, 6.58, 5.639], [9.495, 2.002, 8.259], [7.818, 4.071, 9.099], [3.493, 8.361, 7.749], [7.99, 8.144, 2.236], [11.33, 6.703, 5.228], [2.586, 1.84, 3.511], [5.22, 4.981, 1.664], [6.04, 1.403, 8.478], [7.66, 9.508, 11.179], [4.203, 9.161, 10.124], [1.684, 6.517, 2.914], [0.302, 3.985, 7.528]], "Si": [[9.051, 11.112, 4.857], [2.225, 10.556, 2.023], [6.239, 0.242, 1.505], [6.28, 3.334, 4.891], [1.512, 3.275, 6.707], [7.008, 8.781, 1.152], [3.268, 9.579, 8.92], [9.779, 7.69, 8.41], [4.702, 8.452, 6.628], [6.968, 5.026, 10.141], [9.564, 0.397, 8.075], [9.854, 6.113, 4.8], [1.845, 3.228, 3.715], [4.51, 4.299, 0.407]]}}, "run_times": ["melt and quench on the learned potential PET-MAD-S 1.6, 2 runs (102 atoms): 4,262 to 7,501 s each on 4 vCPUs (AMD EPYC, Intel Xeon).", "r²SCAN+rVV10 relaxation in VASP, 6 runs (102 atoms): 333 to 1,631 s each on 16 vCPUs (AMD EPYC, Intel Xeon).", "r²SCAN response to a field in VASP, 4 runs (102 atoms): 1,569 to 2,797 s each on 16 vCPUs (AMD EPYC).", "r²SCAN+rVV10 force constants in VASP, 4 runs (102 atoms): 667 to 1,302 s each on 16 vCPUs (AMD EPYC, Intel Xeon).", "r²SCAN+rVV10 elastic constants in VASP, 6 runs (102 atoms): 897 to 2,466 s each on 16 vCPUs (AMD EPYC, Intel Xeon).", "HSE06 levels in VASP, 4 runs (102 atoms): 249 to 370 s each on 16 vCPUs (AMD EPYC, Intel Xeon).", "r²SCAN optical spectrum in VASP, 4 runs (102 atoms): 511 to 1,008 s each on 16 vCPUs (AMD EPYC, Intel Xeon).", "melt and quench on the learned potential PET-MAD-S 1.6 (with VASP's single points, to correct its pressure), 4 runs (102 atoms): 3,894 to 4,117 s each on 4 vCPUs (Intel Xeon).", "r²SCAN response to a field in VASP (again, by damped steps, as the Born charges had missed their sum rule) (102 atoms): 3,054 s on 16 vCPUs (AMD EPYC)."]}